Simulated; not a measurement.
{"formula": "MgNi2O4", "space_group": "Cm", "property": "spontaneous polarisation and its reversal", "method": {"name": "r²SCAN+U (U = 2.4 eV on Ni), with a search for a non-polar structure from which the Berry phase could be followed, at 0 K", "program": "The DFT code, with our own scripts for that search", "known_error": "The error of these figures isn't known, since our tests against measurement counted no such run."}, "notes": ["Of two far references that were found, DFT was given only the one that a learned potential, PET-OMat, chose after relaxing each itself. No value here is the potential's.", "References were sought only in the crystal's primitive cell. An antipolar order that needs a larger cell wasn't tried, and could lie far lower, even below the crystal.", "The search can miss a real ferroelectric, as in our tests it did NaNO₂, which reverses by turning its groups.", "The remaining notes are on the crystal's structure and ground state.", "In our tests on oxides of divalent Mn or Ni, the gap in r²SCAN with a U was mostly too narrow, by up to 1.8 eV.", "r²SCAN+U can choose the wrong magnetic order, or give one to a crystal that really has none.", "With a U, an order of the d orbitals can distort a crystal far more than it really does."], "caution": "Some of these results are doubtful; see the notes after them.", "structure": {"cell": {"a": 10.057, "b": 5.781, "c": 5.823, "beta": 125.26}, "sites": [["Mg", "2a", 0, 0, 0], ["Mg", "2a", 0.3778, 0, 0.1528], ["Ni", "2a", 0.0017, 0, 0.4996], ["Ni", "2a", 0.6225, 0, 0.8559], ["Ni", "4b", 0.2493, 0.249, 0.5002], ["O", "2a", 0.2309, 0, 0.7374], ["O", "2a", 0.2434, 0, 0.2898], ["O", "2a", 0.7547, 0, 0.7121], ["O", "2a", 0.7732, 0, 0.2621], ["O", "4b", 0.0182, 0.226, 0.2845], ["O", "4b", 0.4826, 0.2719, 0.7119]], "relaxed_in": "r²SCAN+U (U = 2.4 eV on Ni)", "starting_structure": "a calculated one from the Alexandria database"}, "values": {"spontaneous_polarisation_μC_per_cm2": null, "switching_barrier_upper_bound_meV_per_atom": null, "polar_well_depth_upper_bound_meV_per_atom": null, "ideal_switching_field_upper_bound_MV_per_cm": null}, "ground_state": {"method": "r²SCAN+U", "program": "dft", "energy_above_hull_meV_per_atom": 54, "magnetic_order": "ferrimagnetic"}, "notes_on_the_results": {"notes": ["This run failed a check, so its figures are only in these notes, as calculated, and aren't given as values. The non-polar structure that was found is so distant that, without a firm path to it, it says little of the polar well.", "No polarisation or barrier is given. The reference is a non-polar structure halfway to the reversed crystal, but its moments aren't the crystal's. Each atom is taken straight to a nearby place of its kind in the reversed copy, so routes on which a group turns far, and most on which layers slide, aren't tried.", "Relaxed with its symmetry held, the reference has space group P-1, and came out 106 meV per atom above the crystal.", "With its own axes and origin, it has a = 5.444 Å, b = 5.455 Å, c = 5.601 Å, alpha = 105.48°, beta = 105.11° and gamma = 113.1°, with Mg at 2i (0.2362, 0.8166, 0.5181), Ni at 1a (0, 0, 0), Ni at 1h (0.5, 0.5, 0.5), Ni at 2i (0.2603, 0.6974, 0.994), O at 2i (0.0009, 0.7349, 0.1505), O at 2i (0.019, 0.2922, 0.2967), O at 2i (0.4741, 0.2178, 0.1836) and O at 2i (0.4875, 0.2418, 0.667).", "The search found only far references, which take a large shear, or a shift of over 1.2 Å for some atom or 0.56 Å as a root mean square. A real crystal may well not switch by so long a route.", "With a U this crystal's electrons have several states, which weren't searched again in the reference. That could therefore lie lower, so its energy, the well's depth and the field aren't given as values. Where a reference slides back into the crystal, it is relaxed again from a symmetric filling of the orbitals, which can leave it tens of meV per atom too high.", "The remaining notes are on the crystal's structure and ground state.", "The crystal's relaxation began in space group R3m with 14 atoms in the primitive cell, and didn't keep that symmetry.", "Another structure of this formula, one from our own calculations in space group Imma, lies 50 meV per atom below the crystal."]}, "run_times": {"this_property": ["The learned potential PET-OMat, screening of polarisation-switching paths (14 atoms, 2 paths): 27 s on 4 vCPUs (AMD EPYC).", "r²SCAN+U relaxation, 2 runs (14 atoms, spin-polarised): 40 s (150 k-points, 2 steps) and 1.8 min (5×5×5 k-mesh, 15 steps) on 16 vCPUs (Intel Xeon).", "r²SCAN+U single point (14 atoms, 288 k-points, spin-polarised): 45 s on 16 vCPUs (Intel Xeon).", "r²SCAN+U single point with band energies, 3 runs (14 atoms, 288 k-points, spin-polarised): from 45 s (bands at 45 k-points) to 2.0 min (bands at 488 k-points) on 16 vCPUs (Intel Xeon), summing to 3.6 min.", "Together these used 1.8 vCPU-hours."]}}